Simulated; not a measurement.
{"formula": "SrMgAg4Al2", "space_group": "R-3m", "property": "Bader charges", "method": {"name": "r²SCAN, with Bader's analysis of the density", "program": "our DFT code", "known_error": "In our tests on over 100 crystals, our DFT code's and VASP's mean charges of an element differed by 0.01 e in the median, and by about 0.3 e at most, in perchlorates, where our DFT code's match a calculation with all the electrons."}, "notes": ["Sites are numbered by element in the order of the structure's list, and are given only where an element's atoms differ by 0.05 e or more.", "A Bader charge is not an oxidation state: in a salt it's usually smaller, and in an alloy it also counts how the atoms share the space.", "Our own script averages the atoms' charges, and gives any maximum of the density on a bond between two like atoms of a non-metal or metalloid to those atoms.", "Electrons between the atoms, as in an electride, count as an atom's unless the density has a maximum there."], "values": {"mean_charges_e": {"Sr": 1.39, "Mg": 1.59, "Ag": -1.14, "Al": 0.79}, "charges_of_unlike_sites_e": {"Ag1": -0.99, "Ag2": -1.29}, "mean_basin_volumes_Å3": {"Sr": 20.6, "Mg": 5.7, "Ag": 26.8, "Al": 15.7}}, "structure": {"cell": {"a": 4.528, "c": 27.852}, "sites": [["Sr", "3a", 0, 0, 0], ["Mg", "3b", 0, 0, 0.5], ["Ag", "6c", 0, 0, 0.1302], ["Ag", "6c", 0, 0, 0.4057], ["Al", "6c", 0, 0, 0.2379]], "relaxed_in": "r²SCAN", "starting_structure": "a calculated one from the Alexandria database"}, "ground_state": {"method": "r²SCAN", "program": "our DFT code", "energy_above_hull_meV_per_atom": 96, "magnetic_order": "none"}, "run_times": {"this_property": ["Our DFT code, r²SCAN single point with Bader charges (8 atoms, 578 k-points): 32 s on 4 vCPUs (Intel Xeon)."]}}